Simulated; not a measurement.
{"formula": "C12H12N4O2S", "space_group": "P-1", "property": "Bader charges", "method": {"name": "r²SCAN+rVV10, with Bader's analysis of the density", "program": "our DFT code", "known_error": "In our tests on over 100 crystals, our DFT code's and VASP's mean charges of an element differed by 0.01 e in the median, and by about 0.3 e at most, in perchlorates, where our DFT code's match a calculation with all the electrons."}, "notes": ["Sites are numbered by element in the order of the structure's list, and are given only where an element's atoms differ by 0.05 e or more.", "A Bader charge is not an oxidation state: in a salt it's usually smaller, and in an alloy it also counts how the atoms share the space.", "Our own script averages the atoms' charges, and gives any maximum of the density on a bond between two like atoms of a non-metal or metalloid to those atoms.", "The remaining notes are on the crystal's structure and ground state.", "In a crystal of molecules, the gap in r²SCAN+rVV10 was typically 35 to 45% narrower than by G₀W₀ in our tests."], "values": {"mean_charges_e": {"C": 0.27, "H": 0.1, "O": -0.54, "N": -0.91, "S": 0.28}, "charges_of_unlike_sites_e": {"C1": 1.19, "C2": 0.39, "C3": -0.03, "C4": -0.03, "C5": 0.35, "C6": 0.47, "C7": -0.04, "C8": -0.04, "C9": 1.19, "C10": -0.02, "C11": -0.04, "C12": -0.16, "H1": 0.05, "H2": 0.06, "H3": 0.05, "H4": 0.05, "H5": 0.08, "H6": 0.51, "H7": 0.06, "H8": 0.06, "H9": 0.09, "H10": 0.08, "H11": 0.07, "H12": 0.06, "O1": -0.52, "O2": -0.57, "N1": -1.3, "N2": -1.29, "N3": 0.22, "N4": -1.28}, "mean_basin_volumes_Å3": {"C": 9.4, "H": 5.9, "O": 15.3, "N": 12.4, "S": 23.8}}, "structure": {"cell": {"a": 5.059, "b": 10.549, "c": 11.454, "alpha": 108.1, "beta": 96.97, "gamma": 87.97}, "sites": [["C", "2i", 0.0157, 0.1831, 0.117], ["C", "2i", -0.008, 0.8741, 0.7845], ["C", "2i", 0.0304, 0.4631, 0.6569], ["C", "2i", 0.0646, 0.3853, 0.7359], ["C", "2i", 0.1588, 0.7827, 0.0785], ["C", "2i", 0.2076, 0.1679, 0.3184], ["C", "2i", 0.2121, 0.5628, 0.6686], ["C", "2i", 0.2806, 0.4087, 0.8275], ["C", "2i", 0.377, 0.3068, 0.2269], ["C", "2i", 0.4285, 0.5877, 0.7611], ["C", "2i", 0.461, 0.5096, 0.8405], ["C", "2i", 0.501, 0.2034, 0.5414], ["H", "2i", -0.0304, 0.799, 0.1172], ["H", "2i", 0.0757, 0.6939, 0.2748], ["H", "2i", 0.1404, 0.5532, 0.4129], ["H", "2i", 0.1878, 0.6751, 0.0409], ["H", "2i", 0.1875, 0.6246, 0.6083], ["H", "2i", 0.3094, 0.9098, 0.9889], ["H", "2i", 0.3201, 0.8266, 0.1504], ["H", "2i", 0.3097, 0.3476, 0.8886], ["H", "2i", 0.3165, 0.8253, 0.5017], ["H", "2i", 0.3682, 0.472, 0.0896], ["H", "2i", 0.4657, 0.3101, 0.5618], ["H", "2i", 0.511, 0.1747, 0.6255], ["O", "2i", 0.1864, 0.0109, 0.7], ["O", "2i", 0.3669, 0.9982, 0.8777], ["N", "2i", 0.16, 0.8464, 0.9838], ["N", "2i", 0.2051, 0.2724, 0.1252], ["N", "2i", 0.1903, 0.9643, 0.7872], ["N", "2i", 0.3895, 0.2575, 0.3222], ["S", "2i", 0.2209, 0.11, 0.4455]], "relaxed_in": "r²SCAN+rVV10", "starting_structure": "a measured one from the Crystallography Open Database"}, "ground_state": {"method": "r²SCAN+rVV10", "program": "our DFT code", "energy_above_hull_meV_per_atom": 294, "magnetic_order": "none"}, "notes_on_the_results": {"notes": ["The remaining notes are on the crystal's structure and ground state.", "Its volume ends 9% smaller than in the measured structure from which it began. The calculation leaves out thermal and zero-point expansion."]}, "run_times": {"this_property": ["Our DFT code, r²SCAN+rVV10 single point with Bader charges (62 atoms, 72 k-points): 34 s on 16 vCPUs (AMD EPYC)."]}}